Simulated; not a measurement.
{"formula": "LiScO2", "space_group": "I4_1/amd", "property": "electric field gradients and quadrupole couplings", "method": {"name": "r²SCAN", "program": "dft", "known_error": "In our tests on 74 crystals, 83 quadrupole couplings of various elements lay typically 10% from the measured ones, and within 25% four times in five, though small ones can be far off."}, "notes": ["The gradients are for atoms at rest. Vzz is the tensor's principal value of largest size. A coupling is the size of eQVzz/h, for the isotope's tabulated quadrupole moment Q (Stone, IAEA, INDC(NDS)-0833, 2021).", "The remaining notes are on the crystal's structure and ground state.", "The gap in r²SCAN is typically 20 to 30% too narrow, by our tests."], "caution": "The crystal's structure or ground state is in some doubt; see the notes after the results.", "values": {"sites": {"Li": {"Vzz_1e21_V_per_m2": 0.22, "asymmetry": 0.0, "isotope": "7Li", "quadrupole_coupling_size_MHz": 0.209, "highest_NQR_line_MHz": 0.104}, "Sc": {"Vzz_1e21_V_per_m2": 0.46, "asymmetry": 0.0, "Vzz_axis": "along c (towards a neighbouring O)", "isotope": "45Sc", "quadrupole_coupling_size_MHz": 2.45, "highest_NQR_line_MHz": 0.525}, "O": {"Vzz_1e21_V_per_m2": -0.59, "asymmetry": 0.17, "isotope": "17O", "quadrupole_coupling_size_MHz": 0.362, "highest_NQR_line_MHz": 0.108}}}, "structure": {"origin_choice": 2, "cell": {"a": 4.18, "c": 9.277}, "sites": [["Li", "4a", 0, 0.75, 0.125], ["Sc", "4b", 0, 0.25, 0.375], ["O", "8e", 0, 0.25, 0.1461]], "relaxed_in": "r²SCAN", "starting_structure": "a calculated one from the Materials Project"}, "ground_state": {"method": "r²SCAN", "program": "dft", "energy_above_hull_meV_per_atom": 0, "magnetic_order": "none"}, "notes_on_the_results": {"notes": ["The remaining notes are on the crystal's structure and ground state.", "Learned potentials relaxed some other structures of this formula and put them higher, and DFT didn't calculate them, so one may still be lower."]}, "run_times": {"this_property": ["r²SCAN single point with electric field gradients (8 atoms, 512 k-points): 6 s on 4 vCPUs (AMD EPYC)."]}}